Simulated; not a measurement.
{"formula": "MgRh6Al5", "space_group": "Immm", "property": "optical response and colour of a metal", "method": {"name": "r²SCAN", "program": "dft", "known_error": "In our tests on 21 metals, its reflectance near 633 nm missed the measured one by 4 percentage points in the median, but by 19 to 28 in copper, TiN and AuAl₂, and in an earlier test by 38 in VN."}, "notes": ["The spectrum is that of independent particles, without local fields or spin–orbit coupling. The free electrons' damping isn't calculated, but taken as 0.1 eV. The transitions between bands are smeared by 0.1 eV, and their lifetimes, which would smooth peaks and dips, are left out.", "A reflectance is a flat surface's at normal incidence, and the colour is that of its mirror reflection in daylight. They and ε are means over polarisations. The film is free-standing and has that mean ε, and the sunlight is AM1.5G. The sphere is far smaller than the wavelength, and a value for a range is a mean over photon energy.", "The lowest plasmon is taken as the first energy at which ε₁ rises through zero with an ε₂ under 2, or under 5 if that zero is sharp. The strongest peak of energy loss can lie far higher. Over 8 eV ε₁ often grazes zero, so the plasmon can be many eV wide, and another zero could have counted. Its energy hasn't been tested against measurement."], "values": {"unscreened_plasma_energy_of_free_electrons_eV": 4.53, "least_unscreened_plasma_energy_over_polarisations_eV": 4.41, "polarisation_of_plasmon_and_onset": "none, as they are those of the mean ε", "lowest_plasmon_eV": 19.5, "interband_onset_eV": null, "reflectance_percent": {"450 nm": 48, "550 nm": 50, "633 nm": 51, "650 nm": 52}, "permittivity_at_633_nm": {"ε1": 0.85, "ε2": 18}, "interband_ε2": {"0.5 eV": 15, "0.75 eV": 16, "1 eV": 22, "1.25 eV": 25, "1.5 eV": 22, "2 eV": 17, "3 eV": 12, "5 eV": 4.6}, "colour_CIELAB": {"L*": 76, "a*": 1, "b*": 2, "C*": 2}, "sunlight_absorbed_by_an_opaque_piece_percent": 46, "daylight_through_a_10_nm_film_percent": 27, "width_of_hyperbolic_range_eV": 0.0, "absorption_of_a_small_sphere_in_water_um2_per_um3": {"400 to 700 nm": 17, "700 to 1350 nm": 5.9}, "mean_interband_ε2_from_800_to_2500_nm": 20}, "structure": {"cell": {"a": 4.228, "b": 5.984, "c": 12.679}, "sites": [["Mg", "2a", 0, 0, 0], ["Rh", "4h", 0, 0.2428, 0.5], ["Rh", "8l", 0, 0.2536, 0.1694], ["Al", "2d", 0.5, 0, 0.5], ["Al", "4i", 0, 0, 0.3329], ["Al", "4j", 0.5, 0, 0.1647]], "relaxed_in": "r²SCAN", "starting_structure": "a calculated one from the Alexandria database"}, "ground_state": {"method": "r²SCAN", "program": "dft", "energy_above_hull_meV_per_atom": 0, "magnetic_order": "none"}, "notes_on_the_results": {"notes": ["The free electrons' plasma energy is 4.53 eV (4.7 along a, 4.5 along b and 4.4 along c). The mean ε₁ first rises through zero at 0.88 eV, but with an ε₂ of 22 that is too damped to count as a plasmon. The lowest zero that is sharp, or has little loss, is the plasmon at 19.50 eV.", "Up to 8 eV, the mean ε₂ of the transitions between bands has local peaks of 25 at 1.2 eV and 8.6 at 6.2 eV. It is already over 1 at 0.3 eV, the lowest energy that is looked at, so no onset is given. A clear window, in which it stays under 1 just above the plasmon, is looked for only where the plasmon lies under 5 eV.", "Between 0.5 and 5 eV, a small sphere of it in water absorbs with its most prominent peak at 4.44 eV, where its cross-section for each volume is 60 μm² per μm³ and ε is 0.05 + 5.6i. The sphere's plasmon needs ε₁ near −3.5 and a small ε₂."]}, "run_times": {"this_property": ["r²SCAN single point with independent-particle optics (12 atoms, 432 k-points, 146 bands, k·p interpolation between the k-points): 2.8 min on 4 vCPUs (AMD EPYC)."]}}